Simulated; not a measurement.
{"formula": "PtSi3P2", "space_group": "P1", "property": "point defect", "of": {"defect": "Se on P's site", "site": ["P", "1a", 0.4431, 0.682, 0.3273]}, "method": {"name": "DD-RSH-CAM supercell at one k-point, with the atoms held where r²SCAN left them after a search in PBEsol, and corrected for its size", "program": "VASP 6.6.1, with our DFT code for the band gap and the permittivities, and pydefect 0.10.1 for the correction", "known_error": "Seventeen donors' levels were 0.19 eV from measured ones on average, but the six deeper than 0.1 eV were 0.4 off and the worst 1.7."}, "notes": ["Only the nearest neighbours are listed, so longer bonds may be left out.", "A shallow level's depth isn't the hybrid's own, since the model takes its mass and permittivity from the study in r²SCAN."], "caution": "Some of these results are doubtful; see the notes after them.", "structure": {"cell": {"a": 4.868, "b": 5.502, "c": 8.104, "alpha": 91.51, "beta": 93.48, "gamma": 108.03}, "sites": [["Pt", "1a", 0, 0, 0], ["Pt", "1a", 0.1471, 0.283, 0.442], ["Si", "1a", 0.2045, 0.7375, 0.8379], ["Si", "1a", 0.3245, 0.0389, 0.2457], ["Si", "1a", 0.5012, 0.3092, 0.6743], ["Si", "1a", 0.7083, 0.6155, 0.1107], ["Si", "1a", 0.8134, 0.2471, 0.1961], ["Si", "1a", 0.8156, 0.8932, 0.5152], ["P", "1a", 0.339, 0.403, 0.9203], ["P", "1a", 0.4431, 0.682, 0.3273], ["P", "1a", 0.6423, 0.9778, 0.7593], ["P", "1a", 0.9427, 0.5554, 0.6046]], "relaxed_in": "r²SCAN", "starting_structure": "a calculated one from the Materials Project"}, "values": {"host_band_gap_eV": 0.8, "stable_charges": [1, 0], "further_charges_may_be_stable": true, "transition_levels": [{"charges": "+1/0", "above_valence_band_eV": 0.79, "below_conduction_band_eV": 0.01, "kind": "shallow donor"}]}, "ground_state": {"method": "r²SCAN", "program": "our DFT code", "energy_above_hull_meV_per_atom": 0, "magnetic_order": "none"}, "notes_on_the_results": {"notes": ["Charges from +1 to −1 were calculated, in a supercell of 48 atoms whose images lie 9.7 Å apart. There, at one mean-value k-point, away from Γ, VASP relaxed twelve defect structures with PBEsol, and then, with r²SCAN, the best at each charge that the defect held. A relaxation stops, often at its first step in the second functional, once it is predicted to gain under 4 meV more in the first or 8 meV in the second, and that gain is counted. One that runs out of steps may have up to 50 meV left. The size correction (after Kumagai and Oba) uses a static permittivity of 17.3 to 18.7 by axis. Of three sites it is on the one that is lowest at a charge of +1, by 0.03 and 0.18 eV in PBEsol. Its other charges were started only there, and on another site its levels may differ. Of the four sites that P has, only three were calculated.", "VASP then ran DD-RSH-CAM on two of the defect's structures and on the perfect cell, with the atoms held. Those are the states that were stable in r²SCAN or might become so, and the hybrid hasn't tested any other charge. The valence-band top is the perfect cell's highest level, moved by r²SCAN's step from its k-point to the true top, and the gap of 0.8 eV is DD-RSH-CAM's by our DFT code. These values leave out spin–orbit coupling, which narrows the ground state's gap by 0.02 eV. DD-RSH-CAM's share of exact exchange falls from 100% at short range to 6% at long range, which is the inverse of the crystal's electronic permittivity, and is half way between at 0.4 Å. Where a band edge is made of d levels whose shell isn't full, DD-RSH-CAM's gap can be far too wide: by 1 to 3 eV in the monoxides from MnO to NiO (Liu et al., 2020, J. Phys.: Condens. Matter 32, 015502). In our tests it is 0.7 eV too wide in TiO₂, whose shell is empty, and in LiCoO₂, whose cobalt has no moment, it is 6.5 eV where HSE06 gives 4.2.", "As the Fermi level rises through the gap, the defect's charge goes from +1 to 0. (+1/0) is shallow: no deeper state of its electron was found, and a hydrogen-like model with a calculated band mass of 0.25 free-electron masses binds it by roughly 0.01 eV. No negative state was found to be stable in the gap.", "Counting from the valence-band top, the study from r²SCAN's energies, in HSE06's gap of 1.0 eV, has (+1/0) shallow, about 0.01 eV from the conduction-band bottom by a hydrogen-like model.", "At a charge of +1, it has 3 Si at 2.42 to 2.46 Å and 1 Pt at 2.60 Å, where P had 3 Si at 2.29 to 2.33 Å and 1 Pt at 2.46 Å.", "In DD-RSH-CAM some of the charge is in a band at a charge of 0, so that state is left out.", "This method can miss carriers that trap themselves on low-spin Co in its oxides, so it may miss one on Pt here, and a shallow level may in truth be deep. At a charge of −1 the extra electrons spread widely from each of the search's usual starting structures that settled in PBEsol, whose conduction band lies too low. So four distorted starting structures were relaxed again at a k-point where that band lies 0.26 eV higher. None gave a settled structure with those electrons localised in the gap. A DX centre isn't ruled out.", "These further numbers aren't settled. A state at a charge of 0 isn't counted, since some of the charge is in a band. If it is counted, then by DD-RSH-CAM's own states, at +1 and 0, (+1/0) lies 0.21 eV inside the conduction band. The energy of so spread an electron depends on the cell. At its one k-point, the perfect crystal's lowest empty level lies 0.55 eV above the conduction-band bottom, and the electron gains up to 0.13 eV by exchange with itself.", "The remaining notes are on the crystal's structure and ground state.", "At its size, the gap in r²SCAN is typically 20 to 40% too narrow, by our tests, and can be under half the real one."]}, "run_times": {"this_property": ["Our DFT code, r²SCAN DFPT permittivity and Born charges with their ground state (12 atoms, 120 k-points, further k-points of its own for the field's response): 74 s on 16 vCPUs (AMD EPYC).", "Our DFT code, RPA@r²SCAN dielectric matrix at one q-point with its ground state (12 atoms, 4 k-points, 858 empty bands, 150 eV screening cutoff): 31 s on 16 vCPUs (AMD EPYC).", "Our DFT code, DD-RSH-CAM single point (12 atoms, 80 k-points): 3.4 min on 16 vCPUs (AMD EPYC).", "Our DFT code, DD-RSH-CAM's screened stand-in single point with band energies (12 atoms, 80 k-points, bands at 7 k-points): 3.9 min on 16 vCPUs (AMD EPYC).", "Our DFT code, r²SCAN single point (12 atoms, 48 k-points): 16 s on 4 vCPUs (AMD EPYC).", "Our DFT code, HSE06 single point with band energies (12 atoms, 80 k-points, bands at 7 k-points): 3.8 min on 16 vCPUs (AMD EPYC).", "Our DFT code, r²SCAN single point with band energies (12 atoms, 96 k-points, bands at 4 k-points): 19 s on 4 vCPUs (AMD EPYC).", "Our DFT code, r²SCAN DFPT Γ-point phonons, permittivity and Born charges with their ground state (12 atoms, 120 k-points, further k-points of its own for the field's response): 2.0 min on 16 vCPUs (AMD EPYC).", "pydefect, finite-size charge corrections, 12 runs: 2 s each on 4 vCPUs, summing to 24 s.", "Its runs, timed or not, include those on the perfect crystal, and the semilocal search for the defect's structures."]}}